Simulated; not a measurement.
{"formula": "YSi3N5", "space_group": "P2_12_12_1", "property": "point defect", "of": {"defect": "interstitial Si"}, "method": {"name": "HSE06 supercell at one k-point, with the atoms held where r²SCAN left them after a search in PBEsol, and corrected for its size", "program": "VASP 6.6.1, with our DFT code for the band gap and the permittivities, and pydefect 0.10.1 for the correction"}, "notes": ["Charges from +4 to −2 were calculated, in a supercell of 72 atoms whose images lie 9.1 Å apart. There, at one mean-value k-point, away from Γ, VASP relaxed 26 defect structures with PBEsol, and then, with r²SCAN, the best at each charge that the defect held. A relaxation stops, often at its first step in the second functional, once it is predicted to gain under 4 meV more in the first or 8 meV in the second, and that gain is counted. One that runs out of steps may have up to 50 meV left. The size correction (after Kumagai and Oba) uses a static permittivity of 12.4 to 17.3 by axis.", "Each charge's spin was chosen at a k-point that splits degenerate levels, and in PBEsol unless another came close there, so a higher one may be the true one. Only its likeliest places were calculated, so a lower one may have been missed. Only the nearest neighbours are listed, so longer bonds may be left out.", "The remaining notes are on the crystal's structure and ground state.", "The gap in r²SCAN is typically 20 to 30% too narrow, by our tests."], "caution": "Some of these results are doubtful; see the notes after them.", "values": {"host_band_gap_eV": 5.14, "stable_charges": [4, 2, 1, 0, -2], "transition_levels": [{"charges": "+4/+2", "above_valence_band_eV": 1.91, "below_conduction_band_eV": 3.23}, {"charges": "+2/+1", "above_valence_band_eV": 2.49, "below_conduction_band_eV": 2.66}, {"charges": "+1/0", "above_valence_band_eV": 3.14, "below_conduction_band_eV": 2.01}, {"charges": "0/-2", "above_valence_band_eV": 4.14, "below_conduction_band_eV": 1.0}]}, "structure": {"cell": {"a": 4.715, "b": 7.74, "c": 11.158}, "sites": [["Y", "4a", 0.0034, 0.0536, 0.3201], ["Si", "4a", 0.0039, 0.7914, 0.5824], ["Si", "4a", 0.0318, 0.6626, 0.8354], ["Si", "4a", 0.0412, 0.9634, 0.0399], ["N", "4a", 0.0782, 0.8431, 0.9163], ["N", "4a", 0.1812, 0.8819, 0.1693], ["N", "4a", 0.183, 0.7045, 0.6994], ["N", "4a", 0.2048, 0.4782, 0.9002], ["N", "4a", 0.2275, 0.1452, 0.9839]], "relaxed_in": "r²SCAN", "starting_structure": "a guess, made by putting other elements into another crystal's structure, and relaxing or resizing it with learned potentials"}, "ground_state": {"method": "r²SCAN", "program": "our DFT code", "energy_above_hull_meV_per_atom": 31, "magnetic_order": "none"}, "notes_on_the_results": {"notes": ["VASP then ran HSE06 on seven of the defect's structures and on the perfect cell, with the atoms held. Those are the states that were stable in r²SCAN or might become so, and the hybrid hasn't tested any other charge. The valence-band top is the perfect cell's highest level, moved by r²SCAN's step from its k-point to the true top, and the gap of 5.1 eV is HSE06's by our DFT code.", "As the Fermi level rises through the gap, the defect's charge goes from +4 to +2, then +1, then 0, then −2. (+4/+2) lies 1.91 eV above the valence-band top and 3.23 eV below the conduction-band bottom. It takes more than one electron at once (negative U), and there the charge +3 lies 0.23 eV higher. (+2/+1) lies 2.49 eV above the valence-band top and 2.66 eV below the conduction-band bottom. (+1/0) lies 3.14 eV above the valence-band top and 2.01 eV below the conduction-band bottom. (0/−2) lies 4.14 eV above the valence-band top and 1.00 eV below the conduction-band bottom. It takes more than one electron at once (negative U), and there the charge −1 lies 0.51 eV higher.", "Counting from the valence-band top, the study from r²SCAN's energies, in the same gap, has (+4/+2) at 1.86 eV; (+2/+1) at 2.51 eV; (+1/0) at 3.22 eV; (0/−2) at 4.16 eV.", "At a charge of +2, it has 2 N at 1.73 to 1.77 Å, and one Y atom has moved 0.7 Å away from it. At a charge of +1, with one unpaired electron and 63% of the atoms' spin on one Si and one Y, it has 2 N at 1.78 Å, and one Y atom has moved 0.9 Å away from it. At a charge of 0, it has 2 N at 1.82 to 1.87 Å, and one Y atom has moved 1.1 Å away from it. At a charge of +4, it has 4 N at 1.75 Å, and one Y atom has moved 0.9 Å away from it. At a charge of −2, it has 1 N at 1.77 Å, and one N atom has moved 2.2 Å off its site.", "At a charge of −2 at least one starting structure didn't settle, or rearranged the whole cell, and is left out.", "HSE06 often makes so wide a gap too narrow, by a few tenths of an eV or, in the widest, by over 2 eV, so levels may lie further from one edge or both than is given, and one just inside the true gap may be missed."], "on_the_method": {"known_error": "This sort of defect wasn't checked systematically, but donors' levels deeper than 0.1 eV were 0.3 eV from measured ones on average, and anion vacancies' 0.5 eV."}}, "run_times": {"this_property": ["Our DFT code, r²SCAN single point (36 atoms, 30 k-points): 22 s on 4 vCPUs (AMD EPYC).", "Our DFT code, HSE06 single point with band energies (36 atoms, 18 k-points, bands at 6 k-points): 3.4 min on 16 vCPUs (AMD EPYC).", "Our DFT code, r²SCAN single point with band energies (36 atoms, 72 k-points, bands at 4 k-points): 16 s on 16 vCPUs (AMD EPYC).", "Our DFT code, r²SCAN DFPT Γ-point phonons, permittivity and Born charges with their ground state (36 atoms, 30 k-points, further k-points of its own for the field's response): 2.4 min on 16 vCPUs (AMD EPYC).", "pydefect, finite-size charge corrections, 34 runs: 2 to 3 s each on 4 vCPUs, summing to 72 s.", "Its runs, timed or not, include those on the perfect crystal, and the semilocal search for the defect's structures."]}}